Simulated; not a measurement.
{"formula": "BiNiTeO6", "space_group": "P-31c", "property": "surface energy and band edges", "of": {"face": "(1 0 -1 0)", "termination": "Ni (out of NiTe), with 2 O at 0.18 Å, 2 O at 1.30 Å, Te (out of NiTe) at 1.43 Å and Bi2O4 at 2.88 Å beneath it as cut"}, "method": {"name": "r²SCAN on a slab, with HSE06 for the band edges that are marked so", "program": "dft", "known_error": "Magnets with a gap are untested, and on ten faces of other crystals ionisation energies were on average 0.8 eV too low in r²SCAN and 0.4 eV off in HSE06, and up to 1.7 and 1.1 too low."}, "notes": ["The slab was started in the crystal's magnetic order, and no other was tried at the face.", "The moments are sizes, for each element's outermost atoms, however deep those lie. Each is within a sphere whose radius is about 0.4 of its atom's shortest bond, so a change in that bond at the face changes the value by that alone.", "The cut isn't flat, but goes round some atoms.", "The cut breaks 7.7 Bi–O (2.35 Å) and 7.7 Ni–O (1.89 Å) bonds per nm², for the two new faces together.", "The slab's atoms weren't shaken in DFT, so any distortion that orders the orbitals at the face may have been missed. In our tests with a U on six faces whose ions have a choice of orbitals, shaking lowered two surface energies, by 12 and 23%.", "The slab is bare and stoichiometric. A learned potential (PET-OMat) chose its cut and starting positions, from which r²SCAN relaxed it, with its middle held. A reconstruction may have been missed.", "The remaining notes are on the crystal's structure and ground state.", "r²SCAN can choose the wrong magnetic order, or give one to a crystal that really has none."], "caution": "Some of these results are doubtful; see the notes after them.", "structure": {"cell": {"a": 5.107, "c": 10.032}, "sites": [["Bi", "2b", 0, 0, 0], ["Ni", "2c", "1/3", "2/3", 0.25], ["Te", "2d", "2/3", "1/3", 0.25], ["O", "12i", 0.0025, 0.3713, 0.6429]], "relaxed_in": "r²SCAN", "starting_structure": "a calculated one from the Alexandria database", "slab": {"atoms": 90, "thickness_A": 21.8, "surface_cell": {"a": 5.19, "b": 10.03, "gamma": 91.3}}}, "values": {"surface_energy_J_per_m2": 0.71, "ionisation_energy_eV": 6.55, "electron_affinity_eV": 5.93, "ionisation_energy_hse06_eV": 7.33, "electron_affinity_hse06_eV": 5.47, "gap_at_face_eV": 0.62, "tensile_surface_stress_averaged_over_directions_N_per_m": 0.4, "outer_atoms_move_out_from_slab_middle_A": {"Ni": -0.39}, "moment_within_spheres_of_topmost_atoms_μB": {"Ni": 0.8}, "their_moment_within_spheres_in_the_crystal_μB": {"Ni": 0.89}}, "ground_state": {"method": "r²SCAN", "program": "dft", "energy_above_hull_meV_per_atom": 0, "magnetic_order": "antiferromagnetic", "kind_of_order_is_decided_in_this_method": false}, "notes_on_the_results": {"notes": ["The surface stress isn't converged with thickness: a thinner slab gives 0.8 N/m.", "In r²SCAN+U (U = 2.4 eV on Ni) the crystal is a metal. Here it's relaxed and cut without the U, which our slabs keep only for closed shells, or for magnets with a clear gap. The slab's d or f electrons may still have settled in other orbitals than the crystal's, which isn't checked directly.", "The values leave out spin–orbit coupling, which takes the crystal's gap from 0.62 to 0.58 eV, and can move both band edges.", "The remaining notes are on the crystal's structure and ground state.", "The magnetic order is undecided, since the lowest states are too close to rank with confidence.", "The gap depends on the order: in r²SCAN and on the same k-points, another state, with a net moment of 1.0 μB per formula unit, has a gap that is 0.50 eV narrower.", "A distortion to a lower symmetry strains the crystal by up to 2.1% and shifts atoms by up to 0.08 Å, which is averaged out in the structure that is given.", "Without a U, the gap in r²SCAN of a compound with moments on an open d shell can be several times too narrow."]}, "run_times": {"this_property": ["The learned potential PET-OMat, first guess at the structure, which DFT may not use (18 atoms): 10 s on 4 vCPUs (AMD EPYC).", "The learned potential PET-OMat, screening and relaxations of candidate slabs, 4 runs: from 2.0 min (at most 96 atoms, 1 face) to 10 min (at most 96 atoms, 11 faces) on 16 vCPUs (AMD EPYC), summing to 19 min.", "r²SCAN relaxation in a fixed cell, 8 runs (spin-polarised, cell with vacuum): from 3.7 min (72 atoms, 10 k-points, 9 steps) to 11 min (72 atoms, 15 k-points, 27 steps) on 16 vCPUs (AMD EPYC), summing to 54 min.", "r²SCAN single point, 16 runs (spin-polarised): from 33 s (18 atoms, 144 k-points) to 6.7 min (108 atoms, 24 k-points, cell with vacuum) on 16 vCPUs (AMD EPYC), summing to 35 min.", "r²SCAN single point with band energies, 5 runs (spin-polarised): from 17 s (18 atoms, 108 k-points, bands at 1 k-point) to 12 min (108 atoms, 24 k-points, bands at 29 k-points, cell with vacuum) on 16 vCPUs (AMD EPYC), summing to 33 min.", "r²SCAN single point with band energies (18 atoms, 30 k-points, bands at 1 k-point, spin-polarised): 20 s on 4 vCPUs (AMD EPYC).", "HSE06 single point with band energies (18 atoms, 30 k-points, bands at 5 k-points, spin-polarised): 65 s on 16 vCPUs (AMD EPYC).", "HSE06 single point, 4 runs (8 k-points, spin-polarised, cell with vacuum): from 7.8 min (54 atoms) to 14 min (72 atoms) on 16 vCPUs (AMD EPYC), summing to 44 min.", "Together these used 50 vCPU-hours.", "These runs were for 4 cuts of its faces together."]}}